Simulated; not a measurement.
{"title": "On fluorinated wurtzite ZnO(10-10), with 11.9 F per nm², HfCl₄ hands one Cl to one Zn atom, and leaves with one of the surface's halogen atoms", "sort": "barrier of a ligand exchange", "process": "A model of a step in thermal atomic layer etching. Materials and reagents are varied systematically, so this pair needn't be a known or workable etch.", "equation": "F* + HfCl₄ → Cl* + HfFCl₃", "notation": "A star marks what is bound to the surface. Each gas is the one written molecule, though some would condense or form dimers, as those of Al and Ga do strongly.", "surface": "fluorinated wurtzite ZnO(10-10), with 11.9 F per nm². The reacting atom is one of the top Zn atoms, chosen for its bonds to F. It starts with 4 F and 1 O as neighbours, of which no F is terminal. Only paths that hand the ligand to that atom were searched.", "series": [{"series": "On fluorides and fluorinated surfaces, HfCl₄ hands one Cl to a metal atom, and leaves with one of the surface's halogen atoms", "what_changes": "the surface", "here": "fluorinated wurtzite ZnO(10-10), with 11.9 F per nm²"}, {"series": "On fluorinated wurtzite ZnO(10-10), with 11.9 F per nm², a reagent hands one Cl to one Zn atom, and leaves with one of the surface's halogen atoms", "what_changes": "the reagent", "here": "HfCl₄"}, {"series": "On fluorinated wurtzite ZnO(10-10), with 11.9 F per nm², MCl₄ hands one Cl to one Zn atom, and leaves with one of the surface's halogen atoms", "what_changes": "the central atom M", "here": "Hf"}], "method": {"slab": "The slab was cut from the bulk crystal, with 4 bilayers, of which the lowest 2 are held. Some of the top layer's O were each exchanged for two F, at places that were sought with the learned potential PET-MAD and ranked in r²SCAN+rVV10. That layer is an oxyfluoride, with about a quarter of the F below the surface. Its back has the same ending, which is held too. For this record DFT relaxed all but the 72 held atoms of the slab's 144 (Zn₆₄O₄₈F₃₂), in a periodic cell of 12.23 by 12.23 Å at 116° (1.34 nm²) that is 30 Å high.", "dft": "Plane-wave PAW DFT, with a cutoff of 570 eV (around which the plane waves fade out), the Γ point alone, Gaussian smearing of 0.02 eV and a dipole correction. Each gas is one molecule in a box, at the same cutoff. Structures were converged on r²SCAN+rVV10's own forces, to 0.03 eV/Å unless a doubt says otherwise, by our optimiser, in which a learned potential only chooses the next point. Each energy is then a single point with a search for lower electronic states, magnetic ones included. The values in HSE06-D3(BJ), rev-vdW-DF2, RPBE and ωB97M-V are such single points on r²SCAN+rVV10's structures, and not those methods' own minima or saddles. RPBE has no dispersion term, so can put a state that dispersion binds, as it does a large adsorbed molecule, far too high.", "search": "Paths were searched with the potential PET-MAD (PET-MAD-S 1.6, learned from r²SCAN without spin), with D3(BJ) added. From 64 choices of reacting atoms it relaxed 261 poses with the bonds half made, tried to climb from 48 of them to saddles, and drove the bonds from 20 other starts, and found 24 paths, repeats included. The choices were of these sorts: Hf goes to a bridging F of the same Zn atom; Hf goes to a bridging F that isn't bonded to that Zn atom. 4 of the lowest paths were then tried in the DFT run that gave the path that was first chosen. Those counts are of one of this case's two tries. Each saddle has a negative curvature in DFT, and was followed down on both sides. A lower path, or another reaction altogether, may exist. Any barrier between the gas and the path's start wasn't searched for in DFT. Where a path's products lie above its saddle, it was ranked mostly by their energy in the potential. The potential also searched for deeper bound states, from about 30 starts in which the ligand had already passed. DFT relaxed the adsorbed complex from a given start, which one of this case's own DFT runs had met and passed over. DFT relaxed the deeper bound state itself from a given start, which came from a separate calculation of this gas's adsorption anywhere on this face.", "zero_point_terms": "They are harmonic, from the vibrations of 12 atoms at and around the reacting bonds, with all the others held.", "warnings": "The optimiser's points go through the program's interface for dynamics, which can warn of a trajectory's energy whenever the search jumps to an unrelated structure. A real change of electronic state at a given structure shows against its single point, and is then listed as a doubt."}, "known_errors": ["This sort missed our check against the temperatures at which chlorosilanes begin to exchange Cl for F on fluoride powders, which tests only an order. Over 14 cases, the path's highest point over the free reagent in r²SCAN+rVV10 put 16 of 22 like pairs (73%) in the measured order, where the mark was 75% and chance gives 50%. No other reagent or sort of surface was tested. Si(CH₃)₄, which doesn't react, lay above SiCl₄ on 5 of the 5 fluorides that have both values, where the mark was 5 of 6. No single step's measured barrier was found.", "A search with twice the effort and another seed led DFT to a highest saddle or a product over 0.1 eV lower in 8 of 28 repeated cases (by up to 1.19 eV), and to another sort of outcome in 3. On bare oxides alone, it found a lower one in 4 of 7. A finer k-mesh changed 14 cases' energies by 0.003 eV on average (0.4% of their mean size), and by at most 0.01.", "Molecules and crystals passed our check of the changes between like cases, against measured or tabulated enthalpies, which include the vibrations that these energies lack. r²SCAN+rVV10's mean errors, with their shares of the enthalpies' mean size, were 0.17 eV (5%) for 19 sublimations of halides, 0.10 eV (9%) for 13 gaseous dimers and adducts, 0.31 eV (33%) for 9 gas reactions that each exchange two to four F for Cl (half of it from InF₃ alone) and 0.33 eV (35%) for 4 reactions that form gaseous acetylacetonates. In the first two groups its values mostly lie above the enthalpies. On r²SCAN+rVV10's structures the four shares were 4, 8, 50 and 52% in HSE06-D3(BJ); 11, 10, 39 and 46% in rev-vdW-DF2; 43, 42, 41 and 53% in RPBE; 4, 5, 35 and 24% in ωB97M-V.", "Energies are electronic ones, extrapolated to no smearing, with no zero-point, thermal or entropy terms and no spin–orbit coupling. They hold for this slab and coverage, and the slab's size wasn't varied for this case."], "doubts": ["Some of these results are doubtful; see the notes after them."], "reacting_bonds": {"site_and_mechanism": "Hf goes to a bridging F of the same Zn atom", "bonds_to_form": ["Cl149–Zn131", "Hf145–F139"], "bonds_to_break": ["Hf145–Cl149"], "bonds_free_to_break_or_stay": ["F139–Zn131"]}, "outcome": "One saddle was found on the path. This path's largest rise is from the path's end to the products apart. Off this path, a larger rise is the leaving molecule's desorption (with any later settling of the surface), after the exchange, from the most strongly bound state that was found. ", "values": [{"quantity": "barrier", "definition": "The energy of the saddle less that of the adsorbed complex. The path itself starts 0.29 eV above the latter, and no barrier between those two was calculated.", "eV": {"r²SCAN+rVV10": 0.36, "HSE06-D3(BJ)": 0.46, "rev-vdW-DF2": 0.36, "RPBE": 0.57, "ωB97M-V": 0.37}, "agreement": "The slab's 4 methods with dispersion span 0.10 eV, or 28% of r²SCAN+rVV10's value.", "zero_point_term_to_add_eV": {"r²SCAN+rVV10": -0.01}}, {"quantity": "saddle's energy from the gas", "definition": "The energy of the saddle less that of the reactants apart. It's negative where the saddle lies below the gas's level.", "eV": {"HSE06-D3(BJ)": -1.77, "rev-vdW-DF2": -1.35, "RPBE": 0.58, "ωB97M-V": -2.01}, "zero_point_term_to_add_eV": {"r²SCAN+rVV10": 0.03}}, {"quantity": "reverse barrier", "definition": "The energy of the saddle less that of the path's end.", "eV": {"r²SCAN+rVV10": 0.55, "HSE06-D3(BJ)": 0.61, "rev-vdW-DF2": 0.54, "RPBE": 0.55, "ωB97M-V": 0.57}, "agreement": "The slab's 4 methods with dispersion span 0.07 eV, or 13% of r²SCAN+rVV10's value.", "zero_point_term_to_add_eV": {"r²SCAN+rVV10": 0.0}}, {"quantity": "largest rise", "definition": "Each method's own largest rise from one state to a later one, between the reactants and the products, among the path's states that it calculated. In r²SCAN+rVV10 it's from the path's end to the products apart.", "eV": {"r²SCAN+rVV10": 1.75, "HSE06-D3(BJ)": 1.57, "rev-vdW-DF2": 1.13, "RPBE": 0.58, "ωB97M-V": 1.81}, "agreement": "The slab's 4 methods with dispersion span 0.68 eV, or 39% of r²SCAN+rVV10's value.", "zero_point_term_to_add_eV": {"r²SCAN+rVV10": -0.02}}, {"quantity": "adsorption energy", "definition": "The energy of the adsorbed complex less that of the reactants apart. It's negative where the gas binds. That state is a chemically bound adduct, with Hf145–O128 formed. Only places near the reacting sites were searched.", "eV": {"r²SCAN+rVV10": -2.33, "HSE06-D3(BJ)": -2.23, "rev-vdW-DF2": -1.72, "RPBE": 0.01, "ωB97M-V": -2.38}, "agreement": "The slab's 4 methods with dispersion agree on the sign, and span 0.66 eV, or 28% of r²SCAN+rVV10's value.", "zero_point_term_to_add_eV": {"r²SCAN+rVV10": 0.04}}, {"quantity": "reaction energy", "definition": "The energy of the products apart less that of the reactants apart. It's negative where the step releases energy. The surface after was relaxed from this path's end, and may not be in its lowest form.", "eV": {"r²SCAN+rVV10": -0.78, "HSE06-D3(BJ)": -0.82, "rev-vdW-DF2": -0.76, "RPBE": -0.61, "ωB97M-V": -0.77}, "agreement": "The slab's 4 methods with dispersion agree on the sign, and span 0.06 eV, or 8% of r²SCAN+rVV10's value. RPBE, without dispersion, has the same sign as r²SCAN+rVV10.", "zero_point_term_to_add_eV": {"r²SCAN+rVV10": 0.0}}, {"quantity": "reaction energy before anything leaves", "definition": "The energy of the path's end less that of the reactants apart.", "eV": {"r²SCAN+rVV10": -2.53, "HSE06-D3(BJ)": -2.38, "rev-vdW-DF2": -1.89, "RPBE": 0.03, "ωB97M-V": -2.58}, "agreement": "The slab's 4 methods with dispersion agree on the sign, and span 0.69 eV, or 27% of r²SCAN+rVV10's value.", "zero_point_term_to_add_eV": {"r²SCAN+rVV10": 0.03}}, {"quantity": "desorption energy of what leaves", "definition": "The energy of the products apart less that of the path's end. It includes the surface's relaxation afterwards, and no barrier to it was searched for.", "eV": {"r²SCAN+rVV10": 1.75, "HSE06-D3(BJ)": 1.57, "rev-vdW-DF2": 1.13, "RPBE": -0.64, "ωB97M-V": 1.81}, "agreement": "The slab's 4 methods with dispersion agree on the sign, and span 0.68 eV, or 39% of r²SCAN+rVV10's value. RPBE, without dispersion, has the opposite sign to r²SCAN+rVV10.", "zero_point_term_to_add_eV": {"r²SCAN+rVV10": -0.02}}, {"quantity": "energy of the deepest bound state that was found", "definition": "From the reactants apart. DFT relaxed it from a given start. The way into it wasn't calculated. In it the exchange is done, and the molecule that is to leave is still adsorbed. It has the bonds O126–Hf145 2.12, Zn129–Cl149 2.50, Zn130–Cl146 2.68, Zn131–Cl147 2.25, Zn133–F144 2.30, Zn133–Cl147 2.32, Zn134–Cl149 2.39, F143–Hf145 2.09, F144–Hf145 1.93, Hf145–Cl146 2.41, Hf145–Cl148 2.33 and Hf145–Cl149 2.76 Å.", "eV": {"r²SCAN+rVV10": -2.86, "HSE06-D3(BJ)": -2.54, "rev-vdW-DF2": -1.96, "RPBE": 0.24, "ωB97M-V": -2.81}, "agreement": "The slab's 4 methods with dispersion agree on the sign, and span 0.90 eV, or 31% of r²SCAN+rVV10's value. RPBE, without dispersion, has the opposite sign to r²SCAN+rVV10."}, {"quantity": "rise from that state", "definition": "The energy of the leaving gas and the surface after the step, less that state's. It is the leaving molecule's desorption (with any later settling of the surface), after the exchange, from the most strongly bound state that was found. It matters only if the molecule reaches that state. The other values count from the path's own states.", "eV": {"HSE06-D3(BJ)": 1.72, "rev-vdW-DF2": 1.2, "RPBE": -0.85, "ωB97M-V": 2.04}}], "rate_constants": {"about": "log₁₀ of rates in s⁻¹ over one saddle at one site, by harmonic transition-state theory. Each takes its method's energies, and r²SCAN+rVV10's quantum vibrations of the atoms that the zero-point terms cover, with those under 50 cm⁻¹ raised to that. The spread is that of the methods with dispersion. It isn't the whole error, since tunnelling, other paths, anharmonic motion and the other atoms' entropy are left out. None is given where a barrier is too low for the theory, or from a molecule that the method binds by under 3kT. They haven't been checked against measurements, and aren't rates of growth or etching.", "tables": [{"of": "From the adsorbed complex over the saddle. The molecule can desorb instead, so this doesn't rank gases by how readily they react. The products lie above this saddle, so the whole step can be far slower.", "rates": [{"celsius": 150, "log10_per_second": {"r²SCAN+rVV10": 8.1, "HSE06-D3(BJ)": 6.8, "rev-vdW-DF2": 8.0, "RPBE": null, "ωB97M-V": 7.9}, "spread_in_decades": 1.3}, {"celsius": 250, "log10_per_second": {"r²SCAN+rVV10": 8.9, "HSE06-D3(BJ)": 7.9, "rev-vdW-DF2": 8.8, "RPBE": null, "ωB97M-V": 8.8}, "spread_in_decades": 1.0}, {"celsius": 350, "log10_per_second": {"r²SCAN+rVV10": 9.5, "HSE06-D3(BJ)": 8.6, "rev-vdW-DF2": 9.4, "RPBE": null, "ωB97M-V": 9.3}, "spread_in_decades": 0.9}]}, {"of": "Backwards from the path's end over the saddle. The molecule can desorb instead, so this doesn't rank gases by how readily they react.", "rates": [{"celsius": 150, "log10_per_second": {"r²SCAN+rVV10": 5.5, "HSE06-D3(BJ)": 4.8, "rev-vdW-DF2": 5.7, "RPBE": null, "ωB97M-V": 5.2}, "spread_in_decades": 0.9}, {"celsius": 250, "log10_per_second": {"r²SCAN+rVV10": 6.7, "HSE06-D3(BJ)": 6.2, "rev-vdW-DF2": 6.9, "RPBE": null, "ωB97M-V": 6.5}, "spread_in_decades": 0.7}, {"celsius": 350, "log10_per_second": {"r²SCAN+rVV10": 7.6, "HSE06-D3(BJ)": 7.1, "rev-vdW-DF2": 7.7, "RPBE": null, "ωB97M-V": 7.4}, "spread_in_decades": 0.6}]}]}, "notes": ["The bond Hf145–F139 is already made at the path's start, so the reagent is chemically bound there, and any barrier to that bond's forming is unknown."], "states": {"about": "All of these are r²SCAN+rVV10's, unless a key names another method. An atom's number is its place in the cell, and a bonded neighbour is any atom within about 1.3 times the sum of the covalent radii, which at a saddle can be a mere contact. Energies count from the surface before the step, with any arriving gas far away. An imaginary wavenumber is from DFT's curvature along a direction that the optimiser's model gave, so its size is a lower limit. A slab's gap and edges are those of the whole thin slab at its k-points, surface states and underside included, so they aren't the material's own. Where a molecule has no bound empty level, its LUMO is a state of its box. The dipole is the whole cell's, and is positive where its positive end is on top.", "in_order": [{"state": "the surface before the step", "is": "a minimum", "lengths_Å": {"F139–Zn131": 1.92}, "bonded_neighbours_Å": {"F139": "Zn131 1.92, Zn136 1.95"}, "bader_charges_e": {"Zn131": 1.46, "F139": -0.74}, "gap_eV": {"r²SCAN+rVV10": 1.79, "HSE06-D3(BJ)": 3.08}, "band_edges_from_the_vacuum_eV": {"r²SCAN+rVV10": {"highest_filled": -7.93, "lowest_empty": -6.14}, "HSE06-D3(BJ)": {"highest_filled": -8.88, "lowest_empty": -5.8}}, "dipole_e_Å": -0.04}, {"state": "the arriving gas", "is": "a molecule of HfCl₄", "lengths_Å": {"Hf145–Cl149": 2.3}, "bonded_neighbours_Å": {"Hf145": "Cl149 2.30, Cl146 2.30, Cl148 2.30, Cl147 2.30", "Cl149": "Hf145 2.30"}, "bader_charges_e": {"Hf145": 2.39, "Cl149": -0.6}, "homo_lumo_gap_eV": {"r²SCAN+rVV10": 5.88, "HSE06-D3(BJ)": 6.82}}, {"state": "the adsorbed complex", "is": "a minimum off the path, the lowest that was found with the gas whole, which may lie at another site", "energy_eV": -2.33, "lengths_Å": {"Hf145–Cl149": 2.45, "Hf145–F140": 2.06}, "bonded_neighbours_Å": {"F140": "Hf145 2.06, Zn134 2.07", "Cl149": "Zn129 2.44, Hf145 2.45"}, "bader_charges_e": {"O128": -1.26, "F140": -0.79, "Hf145": 2.59, "Cl149": -0.63, "sum over the atoms from the gas": 0.14}, "gap_eV": {"r²SCAN+rVV10": 1.73, "HSE06-D3(BJ)": 2.98}, "dipole_e_Å": -0.02, "other_bonds_since_the_reactants": "O126–Zn133, O127–Zn136, O128–Hf145, Zn129–Cl149, Zn132–Cl147, Zn134–Cl148 and F140–Hf145 formed, and F105–Zn129, O118–Zn134, O128–Zn136 and Zn132–F140 parted"}, {"state": "the path's start", "is": "a minimum", "energy_eV": -2.04, "lengths_Å": {"Cl149–Zn131": 4.38, "Hf145–F139": 2.07, "Hf145–Cl149": 2.71, "F139–Zn131": 3.69}, "other_bonds_since_the_reactants": "F105–Zn135, Zn112–Cl146, O127–Hf145, Zn130–Cl148, Zn131–Cl146, Zn136–Cl149 and F142–Hf145 formed, and F105–Zn129, F106–Zn130, O120–Zn136 and Hf145–Cl146 parted"}, {"state": "the saddle", "is": "a saddle", "lengths_Å": {"Cl149–Zn131": 4.23, "Hf145–F139": 2.04, "Hf145–Cl149": 3.25, "F139–Zn131": 3.59}, "angles_deg": {"Hf145–Cl149–Zn131": 71, "F139–Zn131–Cl149": 43, "Cl149–Hf145–F139": 62, "Zn131–F139–Hf145": 100}, "imaginary_wavenumber_per_cm": 44, "bonded_neighbours_Å": {"F139": "Hf145 2.04, Zn136 2.18", "Hf145": "F139 2.04, F142 2.10, O127 2.13, Cl147 2.33, Cl148 2.43, Cl146 2.66", "Cl149": "Zn136 2.13"}, "bader_charges_e": {"Zn131": 1.38, "F139": -0.78, "Hf145": 2.63, "Cl149": -0.59}, "gap_eV": {"r²SCAN+rVV10": 1.74, "HSE06-D3(BJ)": 2.9}, "dipole_e_Å": -0.27, "other_bonds_since_the_reactants": "F105–Zn135, O127–Hf145, O128–Zn134, Zn130–Cl148, Zn131–Cl146, Zn136–Cl149 and F142–Hf145 formed, and F105–Zn129, F106–Zn130, O120–Zn136 and Zn132–F142 parted"}, {"state": "the path's end", "is": "a minimum", "energy_eV": -2.53, "lengths_Å": {"Cl149–Zn131": 2.41, "Hf145–F139": 2.0, "Hf145–Cl149": 4.37, "F139–Zn131": 3.56}, "bonded_neighbours_Å": {"Zn131": "F144 1.94, F122 2.23, O117 2.05, Cl149 2.41, Cl146 2.46", "F139": "Hf145 2.00, Zn136 2.07", "Hf145": "F139 2.00, F142 2.03, O127 2.13, Cl147 2.33, Cl148 2.44, Cl146 2.65", "Cl149": "Zn136 2.21, Zn131 2.41"}, "bader_charges_e": {"Zn131": 1.37, "F139": -0.77, "Hf145": 2.65, "Cl149": -0.57}, "gap_eV": {"r²SCAN+rVV10": 1.73, "HSE06-D3(BJ)": 2.98}, "dipole_e_Å": -0.05, "other_bonds_since_the_reactants": "F105–Zn135, F106–Zn133, Zn112–Cl146, O127–Hf145, Zn130–Cl148, Zn131–Cl146, Zn136–Cl149 and F142–Hf145 formed, and F105–Zn129, F106–Zn130, O120–Zn136 and Zn132–F142 parted"}, {"state": "the surface after the step", "is": "a minimum", "lengths_Å": {"Cl149–Zn131": 2.27}, "bonded_neighbours_Å": {"Zn131": "F144 1.94, F122 2.07, F107 2.28, O117 1.99, Cl149 2.27", "Cl149": "Zn131 2.27, Zn136 2.29"}, "bader_charges_e": {"Zn131": 1.37, "Cl149": -0.56}, "gap_eV": {"r²SCAN+rVV10": 1.78, "HSE06-D3(BJ)": 3.06}, "band_edges_from_the_vacuum_eV": {"r²SCAN+rVV10": {"highest_filled": -7.93, "lowest_empty": -6.14}, "HSE06-D3(BJ)": {"highest_filled": -8.87, "lowest_empty": -5.81}}, "dipole_e_Å": -0.05, "other_bonds_since_the_reactants": "Zn136–Cl149 formed"}, {"state": "the leaving gas", "is": "a molecule of HfCl₃F", "lengths_Å": {"Hf145–F139": 1.87}, "bonded_neighbours_Å": {"F139": "Hf145 1.87", "Hf145": "F139 1.87, Cl148 2.31, Cl147 2.31, Cl146 2.31"}, "bader_charges_e": {"F139": -0.67, "Hf145": 2.5}, "homo_lumo_gap_eV": {"r²SCAN+rVV10": 6.11, "HSE06-D3(BJ)": 7.06}}]}, "structures": {"about": "Positions in Å of the reacting groups and the atoms that hold them, with the vacuum along +z. The minima and saddles are r²SCAN+rVV10's. The slab is periodic in its plane, so two bonded atoms may be printed a cell apart.", "the path's start": "F107 -0.94 4.74 15.95; Zn112 -2.77 5.54 16.20; O117 0.59 7.27 16.23; F122 1.75 4.54 16.92; O127 -4.15 4.50 17.07; Zn130 -3.10 0.14 17.63; Zn131 0.19 5.81 17.48; Zn136 -0.67 2.03 18.73; F139 -2.21 3.03 17.75; F142 -5.93 3.98 18.71; F144 1.30 6.71 18.77; Hf145 -3.66 3.84 18.99; Cl146 -1.80 5.86 18.62; Cl147 -4.20 5.16 20.84; Cl148 -4.42 1.57 19.30; Cl149 -1.52 3.11 20.48", "the saddle": "F107 -0.87 4.74 15.95; Zn112 -2.70 5.53 16.13; O117 0.58 7.32 16.26; F122 1.76 4.52 16.92; O127 -3.98 4.46 17.04; Zn130 -3.03 0.20 17.66; Zn131 0.23 5.84 17.51; Zn136 -0.25 1.94 18.76; F139 -1.94 3.01 17.90; F142 -5.52 4.07 18.87; F144 1.36 6.75 18.77; Hf145 -3.43 3.85 19.01; Cl146 -1.70 5.85 18.72; Cl147 -3.68 4.82 21.11; Cl148 -4.03 1.54 19.44; Cl149 -0.68 3.03 20.54", "the deeper bound state": "F107 -1.22 4.94 15.77; O117 0.55 7.31 16.38; F122 1.29 4.78 16.07; O126 -0.96 10.20 17.12; Zn129 -4.20 8.32 17.40; Zn130 3.59 11.02 17.57; Zn131 0.05 5.59 17.38; Zn133 2.00 7.73 17.84; Zn134 -2.96 11.17 17.26; Zn136 -1.13 2.11 17.64; F139 -0.78 3.92 18.05; F143 -1.45 12.31 18.53; F144 0.35 8.84 18.99; Hf145 -0.51 10.56 19.16; Cl146 1.54 11.82 19.08; Cl147 1.26 6.03 19.23; Cl148 -0.90 10.68 21.45; Cl149 -3.14 9.74 19.16"}, "notes_on_the_results": {"doubts": ["In the adsorbed complex, from which the barrier counts, the gas is bonded to O128, Zn129, Zn132, Zn134 and F140 and not to the reacting site. In r²SCAN+rVV10 0.29 eV of that value is its move from there to the path's start.", "In the adsorbed complex, from which the barrier counts, a Cl bridges to Zn134, which has moved 1.9 Å from its site and let go of O118. That Hf–Cl bond is 17% longer than in the gas, and a second Cl bridges to Zn132, which is equivalent to the reacting atom and has let go of F140.", "In the deeper bound state a second ligand has largely left its centre, and bridges two Zn in the site of F143, at 2.8 Å from the Hf (20% further than in the gas). F143 and F140 have moved 3.5 and 2.4 Å. So the rise from there includes their return, and taking that Cl back. "]}, "run_times": ["search for a molecule's low forms with the learned potential OrbMol-v2, 2 runs (5 atoms): 7 to 9 s each on 8 vCPUs (AMD EPYC, Intel Xeon).", "search for the step's paths with the learned potential PET-MAD and D3(BJ), 2 runs (149 atoms): 8,343 to 9,638 s each on 16 vCPUs (AMD EPYC).", "r²SCAN+rVV10 relaxation, with the learned potential PET-MAD choosing the steps, 24 runs (144 to 149 atoms): 44 to 526 s each on 16 vCPUs (AMD EPYC, AMD EPYC 9755, Intel Xeon).", "r²SCAN+rVV10 single point, with a search for lower electronic states, 35 runs (144 to 149 atoms): 71 to 369 s each on 16 vCPUs (AMD EPYC, AMD EPYC 9755, Intel Xeon, Intel Xeon 6975P-C).", "r²SCAN+rVV10 relaxation of a molecule in the DFT code, with the learned potential PET-MAD choosing the steps, 4 runs (5 atoms): 27 to 38 s each on 8 vCPUs (AMD EPYC 9755, Intel Xeon).", "r²SCAN+rVV10 single point of a molecule in the DFT code, with a search for lower electronic states, 6 runs (5 atoms): 39 to 51 s each on 8 vCPUs (AMD EPYC, AMD EPYC 9755, Intel Xeon).", "r²SCAN+rVV10 search for saddles and their ends in the DFT code, with the learned potential PET-MAD choosing the steps, 2 runs (149 atoms): 2,145 to 2,205 s each on 16 vCPUs (AMD EPYC).", "rev-vdW-DF2 single point of a molecule in the DFT code, with a search for lower electronic states, 5 runs (5 atoms): 23 to 65 s each on 8 vCPUs (AMD EPYC, AMD EPYC 9755, Intel Xeon).", "RPBE single point of a molecule in the DFT code, with a search for lower electronic states, 5 runs (5 atoms): 11 to 17 s each on 8 vCPUs (AMD EPYC, Intel Xeon).", "HSE06-D3(BJ) single point of a molecule in the DFT code, with a search for lower electronic states, 3 runs (5 atoms): 27 to 101 s each on 8 vCPUs (AMD EPYC, Intel Xeon).", "ωB97M-V single point of a molecule in the DFT code, with a search for lower electronic states, 3 runs (5 atoms): 69 to 181 s each on 8 vCPUs (AMD EPYC, AMD EPYC 9755).", "rev-vdW-DF2 single point, with a search for lower electronic states, 5 runs (144 to 149 atoms): 48 to 166 s each on 16 vCPUs (AMD EPYC, AMD EPYC 9755).", "RPBE single point, with a search for lower electronic states, 5 runs (144 to 149 atoms): 33 to 119 s each on 16 vCPUs (AMD EPYC, AMD EPYC 9755).", "HSE06-D3(BJ) single point, with a search for lower electronic states, 4 runs (144 to 149 atoms): 15 to 19 s each on one H100.", "ωB97M-V single point, with a search for lower electronic states, 3 runs (144 to 149 atoms): 29 to 43 s each on one H100.", "rev-vdW-DF2 single points on 4 structures in the DFT code, with a search for lower electronic states, 3 runs (149 atoms): 281 to 818 s each on 16 vCPUs (AMD EPYC, AMD EPYC 9755, Intel Xeon).", "RPBE single points on 4 structures in the DFT code, with a search for lower electronic states, 3 runs (149 atoms): 181 to 773 s each on 16 vCPUs (AMD EPYC, AMD EPYC 9755, Intel Xeon).", "HSE06-D3(BJ) single points on 4 structures in the DFT code, with a search for lower electronic states, 3 runs (149 atoms): 70 to 79 s each on one H100.", "ωB97M-V single points on 4 structures in the DFT code, with a search for lower electronic states, 3 runs (149 atoms): 152 to 154 s each on one H100.", "r²SCAN+rVV10 force constants by finite differences in the DFT code, 13 runs (144 to 149 atoms): 488 to 1,910 s each on 16 vCPUs (AMD EPYC, AMD EPYC 9755, Intel Xeon, Intel Xeon 6975P-C).", "r²SCAN+rVV10 force constants by finite differences in the DFT code, 3 runs (5 atoms): 114 to 154 s each on 8 vCPUs (AMD EPYC, AMD EPYC 9755).", "search for bound states with the learned potential PET-MAD and D3(BJ), 2 runs (149 atoms): 267 to 480 s each on 16 vCPUs (AMD EPYC 9755, Intel Xeon).", "r²SCAN+rVV10 search for a saddle and its ends in the DFT code, with the learned potential PET-MAD choosing the steps (149 atoms): 1,019 s on 16 vCPUs (AMD EPYC 9755).", "HSE06-D3(BJ) single point, with a search for lower electronic states (144 atoms): 15 s on one H200.", "ωB97M-V single point, with a search for lower electronic states, 2 runs (144 atoms): 29 to 31 s each on one H200.", "search for low forms with the learned potential PET-MAD and D3(BJ) (144 atoms): 975 s on 16 vCPUs (AMD EPYC).", "r²SCAN+rVV10 relaxation of a molecule in the DFT code, with the learned potential OrbMol-v2 choosing the steps, 2 runs (5 atoms): 17 to 18 s each on 16 vCPUs (AMD EPYC).", "HSE06-D3(BJ) single point of a molecule in the DFT code, with a search for lower electronic states (5 atoms): 12 s on one H100.", "ωB97M-V single point of a molecule in the DFT code, with a search for lower electronic states, 2 runs (5 atoms): 15 to 16 s each on one H200.", "HSE06-D3(BJ) single point of a molecule in the DFT code, with a search for lower electronic states (5 atoms): 12 s on one H200."]}